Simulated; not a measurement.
{"material": "amorphous Si₉₄Zr₆ oxynitride with 93% N", "nominal_atomic_percent": {"N": 53.68, "O": 4.04, "Si": 39.74, "Zr": 2.54}, "how_its_cells_were_made": "The learned potential PET-MAD-S 1.6 cooled 6 melts of about 98 atoms (starting temperature 3700 to 4200 K) at 82 to 92 K/ps, with its pressure corrected to DFT's, to 45% of their starting temperature, and then to 300 K in a few ps. VASP, in r²SCAN+rVV10 without spin, then relaxed each glass's atoms and volume at 0 K. Springs kept the hot anions from pairing. So fast a quench leaves more disorder than a real glass has, and the composition may really crystallise or unmix.", "cell": "Number 6 of 6. One cell's values scatter about the glass's.", "atoms_in_the_cell": {"N": 52, "O": 4, "Si": 38, "Zr": 3}, "structure": {"method": "A learned potential's quench, last relaxed in r²SCAN+rVV10 by our DFT code.", "cubic_cell_side_angstrom": 10.194, "positions_angstrom": {"N": [[1.56, 8.55, 9.79], [9.65, 8.64, 7.86], [0.79, 7.95, 5.48], [1.85, 4.52, 2.35], [2.41, 6.32, 4.22], [3.8, 1.44, 6.54], [3.18, 1.58, 8.96], [8.48, 3.69, 7.37], [4.51, 7.54, 8.96], [7.88, 1.38, 4.51], [4.86, 9.9, 1.4], [8.98, 8.08, 0.8], [10.06, 2.74, 5.67], [3.37, 6.48, 0.65], [9.54, 4.03, 1.07], [8.39, 5.95, 9.29], [5.39, 2.6, 4.35], [5.88, 2.75, 7.66], [6.23, 7.15, 0.9], [4.56, 4.79, 3.08], [7.85, 0.78, 7.37], [4.53, 6.19, 5.49], [2.17, 6.24, 8.16], [0.74, 6.14, 0.52], [3.41, 2.3, 1.81], [4.64, 7.9, 3.34], [3.24, 8.86, 5.7], [7.04, 6.77, 4.66], [9.71, 0.46, 9.41], [2.61, 4.01, 9.98], [9.56, 0.24, 2.2], [6.12, 9.7, 4.97], [2.6, 2.82, 4.4], [10.04, 2.79, 3.25], [7.72, 2.71, 9.68], [1.64, 3.14, 7.41], [7.32, 0.48, 0.91], [1.12, 0.39, 4.42], [4.06, 0.5, 3.79], [5.59, 4.75, 9.78], [7.14, 8.9, 2.75], [7.69, 4.2, 4.37], [8.99, 6.21, 6.36], [5.4, 0.06, 8.67], [6.69, 3.12, 2.07], [5.2, 2.14, 0.0], [0.87, 8.15, 2.59], [6.47, 5.46, 7.27], [9.85, 5.78, 3.66], [8.48, 8.96, 5.43], [1.45, 0.12, 7.26], [7.26, 8.59, 9.02]], "O": [[3.86, 4.42, 7.61], [5.95, 8.05, 6.82], [0.26, 4.51, 8.62], [2.04, 0.12, 1.85]], "Si": [[3.17, 3.62, 2.96], [1.65, 9.53, 5.7], [4.72, 1.5, 8.04], [6.38, 3.33, 0.39], [7.74, 7.34, 10.08], [2.35, 1.58, 7.49], [9.74, 5.12, 9.99], [9.49, 7.9, 6.36], [8.33, 9.46, 1.64], [0.8, 9.88, 2.84], [0.68, 9.58, 8.67], [5.63, 8.36, 2.01], [2.19, 5.27, 0.88], [8.13, 5.37, 7.64], [8.75, 2.81, 4.5], [3.49, 2.58, 0.1], [2.78, 7.32, 9.38], [0.99, 2.17, 4.46], [5.77, 0.52, 0.13], [7.23, 8.43, 4.4], [6.01, 6.58, 6.08], [8.48, 9.76, 8.48], [4.06, 6.28, 3.85], [7.52, 2.41, 8.01], [7.61, 0.26, 5.74], [2.33, 4.5, 8.33], [5.4, 4.36, 8.04], [8.44, 5.71, 4.7], [0.13, 4.37, 2.56], [3.99, 1.92, 4.93], [6.09, 3.88, 3.5], [3.52, 0.61, 2.17], [0.92, 7.01, 3.89], [10.17, 3.44, 7.22], [4.47, 9.2, 4.58], [0.51, 7.79, 0.88], [5.69, 8.61, 8.32], [4.98, 6.33, 0.02]], "Zr": [[6.3, 1.08, 3.12], [2.78, 6.87, 6.23], [9.11, 1.9, 0.83]]}}, "density": {"method": "The volume that VASP's r²SCAN+rVV10 gave after the learned potential's quench.", "known_error": "It was 4% from the measured density (root mean square) in 45 oxide glasses and dense films.", "g_per_cm3": 3.34}, "thermal_conductivity": {"method": "Calculated by the harmonic theory of Allen and Feldman, in r²SCAN+rVV10 without spin, by our plane-wave PAW DFT code. That relaxed the cell's atoms again at its volume, to 0.003 eV/Å, and found its force constants by perturbation theory, at 500 eV and Γ. They were interpolated to 4×4×4 wavevectors, with the long-ranged forces of the Born charges. A mode's diffusivity sums its couplings to the others by the heat flux, and we gave that sum's delta function a Gaussian's standard deviation of 1.9 meV, which is four spacings of the lower half of the modes. The modes have Bose–Einstein statistics, and the structure is frozen at every temperature. Anharmonicity, the long free paths of sound waves, any electrons' heat and a film's interfaces are left out.", "known_error": "It usually reads low, and it failed its check on films. For about 55 bulk oxide glasses at room temperature, it gave a median 0.8 of the measured value, and 0.65 to 1.1 for eight in ten. About a quarter of those were measured as diffusivities, which we multiplied by our own heat capacities. For 19 oxide and nitride films the median was 0.8 too, but that range was 0.5 to 1.6, and it predicted the changes between one laboratory's films no better than assuming none. In–Zn and In–Ga–Zn oxides read 0.45 to 0.75, and no oxide of Hf or Zr could be checked. Other temperatures are nearly unchecked, and the cold values can be much lower still, as Si₃N₄'s was at 100 K.", "cautions": ["Some of these results are doubtful; see the notes after them."], "at_300_k_w_per_m_k": 1.35, "along_x_y_and_z_at_300_k_w_per_m_k": [1.43, 1.32, 1.3], "by_temperature_w_per_m_k": {"100 K": 0.446, "150 K": 0.758, "200 K": 1.01, "250 K": 1.2, "300 K": 1.35, "400 K": 1.55, "500 K": 1.66, "600 K": 1.74}, "notes_on_the_results": {"cautions": ["In this cell, halving or doubling the Gaussian changes the value at 100 K by 15%."]}}, "dielectric_response": {"method": "Perturbation theory in r²SCAN+rVV10 by our DFT code, on a shifted 2×2×2 mesh, with the ions' part from the harmonic modes at Γ. One soft mode can dominate that part in a cell.", "known_error": "These weren't themselves checked against measurements. In 356 oxide cells both constants were a median 2% above those of a method in VASP, whose static constant erred by about 25% against measured oxides. That one was 1.6 to 1.8 times too high for five of nine films with much La or Zr, and only 0.4 to 0.6 of the four highest measured constants, those of Nb₂O₅, SrTa₂O₆, LaLuO₃ and a bismuth borate.", "electronic_dielectric_constant": 4.4, "static_dielectric_constant": 9.49, "mean_born_charges_e": {"N": -2.53, "O": -2.18, "Si": 3.35, "Zr": 4.33}}, "run_times": ["r²SCAN+rVV10 relaxation, perturbation theory with a field and Allen–Feldman sums in our DFT code (97 atoms): 226 s on 16 vCPUs (AMD EPYC)."]}